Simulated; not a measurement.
{"formula": "Na2PtC2", "space_group": "P-3m1", "property": "band gap under pressure", "method": {"name": "r²SCAN, from cells of slightly less and more volume with the shape and atoms relaxed, at 0 K", "program": "dft", "known_error": "In our tests of r²SCAN on nine mostly stiff crystals without moments, the gap's dE/d ln V was on average 1.0 eV from the measured one and its dE/dP 7 meV per GPa, though a soft crystal's error per GPa can be many times that."}, "notes": ["The remaining notes are on the crystal's structure and ground state.", "The ground state's two gaps alone don't show whether spin–orbit coupling has inverted the bands.", "In an intermetallic compound, boride, carbide or silicide of a transition metal, the gap in r²SCAN can be too wide as well as too narrow.", "With spin–orbit coupling a gap in r²SCAN is usually too narrow, unless the bands are inverted, so it needn't be nearer the real one than the gap without."], "caution": "Some of these results are doubtful; see the notes after them.", "structure": {"cell": {"a": 4.484, "c": 5.189}, "sites": [["Na", "2d", "1/3", "2/3", 0.272], ["Pt", "1a", 0, 0, 0], ["C", "2c", 0, 0, 0.3781]], "relaxed_in": "r²SCAN", "starting_structure": "a calculated one from the Materials Project"}, "values": {"gap_slope_with_pressure_meV_per_GPa": -0.8, "gap_slope_with_log_volume_eV": 0.03, "least_direct_gap_slope_with_log_volume_eV": -0.15, "hydrostatic_bulk_modulus_GPa": 35.6}, "ground_state": {"method": "r²SCAN", "program": "dft", "energy_above_hull_meV_per_atom": 0, "band_gap_eV": 0.43, "band_gap_with_spin_orbit_eV": 0.15, "magnetic_order": "none"}, "notes_on_the_results": {"notes": ["With 2% less and more volume (steps of 0.02 in ln V), and the shape and atoms relaxed, the pressure changes by +0.74 and −0.68 GPa, which is a bulk modulus of 35.6 GPa. Each 1% of volume changes a by 0.48% and c by 0.04%.", "The r²SCAN gap changes by −1 meV when squeezed and by 0 meV when stretched, so dE/d ln V is 0.03 eV and dE/dP is −0.8 meV per GPa.", "The least direct gap changes by +3 meV when squeezed and by −3 meV when stretched, so its dE/d ln V is −0.15 eV and its dE/dP is 4.1 meV per GPa.", "A slope of under 1 eV in the volume is within the method's error, so even its sign is unsure.", "Spin–orbit coupling more than halves the gap in r²SCAN, so these values, which leave it out, may be far off."]}, "run_times": {"this_property": ["r²SCAN relaxation in a fixed cell, 5 runs (5 atoms, 525 k-points): from 9 s (1 step) to 17 s (5 steps) on 4 vCPUs (AMD EPYC), summing to 58 s.", "r²SCAN single point with band energies, 3 runs (5 atoms, 288 k-points): from 6 s (bands at 40 k-points) to 7 s (bands at 56 k-points) on 4 vCPUs (AMD EPYC), summing to 20 s.", "Together these used 5.2 vCPU-minutes."]}}